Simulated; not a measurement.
{"formula": "VRh6Ir", "space_group": "P4/mmm", "property": "optical response and colour of a metal", "method": {"name": "r²SCAN", "program": "dft", "known_error": "In our tests on 21 metals, its reflectance near 633 nm missed the measured one by 4 percentage points in the median, but by 19 to 28 in copper, TiN and AuAl₂, and in an earlier test by 38 in VN."}, "notes": ["The spectrum is that of independent particles, without local fields or spin–orbit coupling. The free electrons' damping isn't calculated, but taken as 0.1 eV. The transitions between bands are smeared by 0.1 eV, and their lifetimes, which would smooth peaks and dips, are left out.", "A reflectance is a flat surface's at normal incidence, and the colour is that of its mirror reflection in daylight. They and ε are means over polarisations. The film is free-standing and has that mean ε, and the sunlight is AM1.5G. The sphere is far smaller than the wavelength, and a value for a range is a mean over photon energy.", "The lowest plasmon is taken as the first energy at which ε₁ rises through zero with an ε₂ under 2, or under 5 if that zero is sharp. The strongest peak of energy loss can lie far higher. Over 8 eV ε₁ often grazes zero, so the plasmon can be many eV wide, and another zero could have counted. Its energy hasn't been tested against measurement."], "values": {"unscreened_plasma_energy_of_free_electrons_eV": 6.11, "least_unscreened_plasma_energy_over_polarisations_eV": 5.97, "polarisation_of_plasmon_and_onset": "none, as they are those of the mean ε", "lowest_plasmon_eV": 9.34, "interband_onset_eV": null, "reflectance_percent": {"450 nm": 77, "550 nm": 77, "633 nm": 76, "650 nm": 76}, "permittivity_at_633_nm": {"ε1": -27, "ε2": 47}, "interband_ε2": {"0.5 eV": 193, "0.75 eV": 118, "1 eV": 76, "1.25 eV": 63, "1.5 eV": 60, "2 eV": 45, "3 eV": 18, "5 eV": 4.6}, "plasmonic_quality_−ε1/ε2_at_633_nm": 0.57, "colour_CIELAB": {"L*": 90, "a*": -1, "b*": 0, "C*": 1}, "sunlight_absorbed_by_an_opaque_piece_percent": 22, "daylight_through_a_10_nm_film_percent": 7, "width_of_hyperbolic_range_eV": 0.0, "absorption_of_a_small_sphere_in_water_um2_per_um3": {"400 to 700 nm": 6.0, "700 to 1350 nm": 2.0}, "mean_interband_ε2_from_800_to_2500_nm": 92}, "structure": {"cell": {"a": 5.37, "c": 3.79}, "sites": [["V", "1a", 0, 0, 0], ["Rh", "2f", 0, 0.5, 0], ["Rh", "4k", 0.2471, 0.2471, 0.5], ["Ir", "1c", 0.5, 0.5, 0]], "relaxed_in": "r²SCAN", "starting_structure": "a calculated one from the Alexandria database"}, "ground_state": {"method": "r²SCAN", "program": "dft", "energy_above_hull_meV_per_atom": 58, "magnetic_order": "none"}, "notes_on_the_results": {"notes": ["The free electrons' plasma energy is 6.11 eV (6.2 across c and 6.0 along c). With the transitions between bands, the lowest plasmon lies at 9.34 eV, where the mean ε₁ rises through zero and ε₂, with the free electrons' part, is 1.4.", "The mean ε₂ of the transitions between bands is already over 1 at 0.3 eV, the lowest energy that is looked at, so no onset is given. A clear window, in which it stays under 1 just above the plasmon, is looked for only where the plasmon lies under 5 eV.", "At 633 nm, depending on the polarisation, it reflects 76% across c and 78% along c, a contrast of 2 points.", "The absorption of a small sphere of it in water has no strong, clear peak between 0.5 and 5 eV, but rises to 59 μm² per μm³ by 5 eV. The sphere's plasmon needs ε₁ near −3.5 and a small ε₂."]}, "run_times": {"this_property": ["r²SCAN single point with independent-particle optics (8 atoms, 512 k-points, 145 bands, k·p interpolation between the k-points): 54 s on 4 vCPUs (AMD EPYC)."]}}